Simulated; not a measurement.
{"formula": "Zr4InGe", "space_group": "P4/mcc", "property": "optical response and colour of a metal", "method": {"name": "r²SCAN", "program": "dft", "known_error": "In our tests on 21 metals, its reflectance near 633 nm missed the measured one by 4 percentage points in the median, but by 19 to 28 in copper, TiN and AuAl₂, and in an earlier test by 38 in VN."}, "notes": ["The spectrum is that of independent particles, without local fields or spin–orbit coupling. The free electrons' damping isn't calculated, but taken as 0.1 eV. The transitions between bands are smeared by 0.1 eV, and their lifetimes, which would smooth peaks and dips, are left out.", "A reflectance is a flat surface's at normal incidence, and the colour is that of its mirror reflection in daylight. They and ε are means over polarisations. The film is free-standing and has that mean ε, and the sunlight is AM1.5G. The sphere is far smaller than the wavelength, and a value for a range is a mean over photon energy.", "The lowest plasmon is taken as the first energy at which ε₁ rises through zero with an ε₂ under 2, or under 5 if that zero is sharp. The strongest peak of energy loss can lie far higher. Over 8 eV ε₁ often grazes zero, so the plasmon can be many eV wide, and another zero could have counted. Its energy hasn't been tested against measurement."], "structure": {"cell": {"a": 6.805, "c": 5.565}, "sites": [["Zr", "8m", 0.1618, 0.358, 0], ["In", "2a", 0, 0, 0.25], ["Ge", "2c", 0.5, 0.5, 0.25]], "relaxed_in": "r²SCAN", "starting_structure": "a guess, made by putting other elements into a known structure and scaling its cell"}, "values": {"unscreened_plasma_energy_of_free_electrons_eV": 3.21, "least_unscreened_plasma_energy_over_polarisations_eV": 2.85, "polarisation_of_plasmon_and_onset": "along c", "lowest_plasmon_eV": 15.88, "interband_onset_eV": null, "reflectance_percent": {"450 nm": 46, "550 nm": 50, "633 nm": 52, "650 nm": 53}, "permittivity_at_633_nm": {"ε1": 1.1, "ε2": 18}, "interband_ε2": {"0.5 eV": 59, "0.75 eV": 33, "1 eV": 34, "1.25 eV": 26, "1.5 eV": 19, "2 eV": 18, "3 eV": 11, "5 eV": 10}, "colour_CIELAB": {"L*": 76, "a*": -1, "b*": 5, "C*": 5}, "sunlight_absorbed_by_an_opaque_piece_percent": 45, "daylight_through_a_10_nm_film_percent": 27, "width_of_hyperbolic_range_eV": 0.0, "absorption_of_a_small_sphere_in_water_um2_per_um3": {"400 to 700 nm": 18, "700 to 1350 nm": 5.6}, "mean_interband_ε2_from_800_to_2500_nm": 32}, "ground_state": {"method": "r²SCAN", "program": "dft", "energy_above_hull_meV_per_atom": 61, "magnetic_order": "none"}, "notes_on_the_results": {"notes": ["The free electrons' plasma energy is 3.21 eV (2.9 across c and 3.8 along c). The plasmon is given for light polarised along c, where the crystal conducts best. That polarisation's ε₁ first rises through zero at 2.88 eV, but with an ε₂ of 9.0 that is too damped to count as a plasmon. The lowest zero that is sharp, or has little loss, is the plasmon at 15.88 eV.", "For light polarised along c, the ε₂ of the transitions between bands is already over 1 at 0.3 eV, the lowest energy that is looked at, so no onset is given. A clear window, in which it stays under 1 just above the plasmon, is looked for only where the plasmon lies under 5 eV.", "At 633 nm, by axis, ε is 3.7 + 21i across c and −4.2 + 13i along c. Depending on the polarisation, it reflects 52% across c and 54% along c, a contrast of 3 points by the unrounded values.", "The absorption of a small sphere of it in water has no strong, clear peak between 0.5 and 5 eV, but rises to 42 μm² per μm³ by 5 eV. The sphere's plasmon needs ε₁ near −3.5 and a small ε₂.", "From 0.79 eV to 2.51 eV, ε₁ is negative for one polarisation and positive for another, and that is the widest of several such stretches. But to count as hyperbolic it has to be larger in size than ε₂ in both, and no such range is 0.05 eV wide. Within that stretch it comes nearest at 1.64 eV, where ε is 5.7 + 21i across c and −8.8 + 15i along c."]}, "run_times": {"this_property": ["r²SCAN single point with independent-particle optics (12 atoms, 250 k-points, 190 bands, k·p interpolation between the k-points): 1.9 min on 4 vCPUs (AMD EPYC)."]}}